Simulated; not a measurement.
{"formula": "LaNp4O12", "space_group": "P-1", "property": "relaxed structure and formation energy", "method": {"name": "r²SCAN+U (U = 1 eV on Np)", "program": "dft", "known_error": "On 18 oxides and halides of Np and Pu in our tests, each left out of the fit of its elements' energies, it missed measured formation enthalpies by 0.04 eV per atom on average, but, partly against estimated enthalpies, it put some halides 0.05 to 0.27 too low."}, "notes": ["A learned potential took the relaxation's first steps, and DFT finished it. No distortion of lower symmetry was looked for, except any that an order of spins or orbitals brings, so the crystal may be unstable against one.", "The values with spin–orbit coupling rest on a further run, with no atom moved and the spins started along c. All the others leave it out.", "The hull is built from a list of measured and predicted phases of these elements, in the same method. Most of those were relaxed by a learned potential and then loosely by DFT, which in a few left the potential's cell as it was.", "The energies of the metals with a U, and of O₂, F₂ and Cl₂, each have a shift that is fitted to measured formation enthalpies.", "A label such as Np1 counts that element's sites, in the structure's order.", "The formation energy is relative to double hcp La, Np's fitted energy and O₂'s fitted energy.", "Our list of phases has no other structure of this formula, so none was compared.", "The moments on neptunium are the spins alone, without the orbital moment, which opposes the spin and is usually as large or larger. The real moments on neptunium, and their order, may be quite different, or they may vanish.", "Neptunium has no stable isotope, so this crystal is radioactive.", "Its gap is called direct or indirect in the zone of the magnetic cell, which is twice as large as the crystal's primitive cell and folds its bands.", "The formation energy isn't corrected for spin–orbit coupling.", "In our tests on NpO₂ and PuO₂, the gap in r²SCAN+U was 0.9 to 1.4 eV too narrow (against the measured gaps in McCleskey et al., J. Appl. Phys. 113, 013515, 2013).", "With spin–orbit coupling a gap in r²SCAN+U is usually too narrow, so it needn't be nearer the real one than the gap without.", "r²SCAN+U can choose the wrong magnetic order, or give one to a crystal that really has none.", "With a U, an order of the f orbitals can distort a crystal far more than it really does."], "caution": "Some of these results are doubtful; see the notes after them.", "structure": {"cell": {"a": 7.182, "b": 7.217, "c": 7.221, "alpha": 109.7, "beta": 108.47, "gamma": 108.3}, "sites": [["La", "1a", 0, 0, 0], ["Np", "1b", 0, 0, 0.5], ["Np", "1c", 0, 0.5, 0], ["Np", "1d", 0.5, 0, 0], ["Np", "1h", 0.5, 0.5, 0.5], ["O", "2i", 0.0029, 0.7425, 0.3108], ["O", "2i", 0.2075, 0.1834, 0.416], ["O", "2i", 0.2157, 0.4299, 0.1692], ["O", "2i", 0.2405, 0.8144, 0.0466], ["O", "2i", 0.2602, 0.0541, 0.8241], ["O", "2i", 0.4394, 0.6962, 0.6932]], "relaxed_in": "r²SCAN+U (U = 1 eV on Np)", "before_relaxation": {"source": "a calculated one from the Alexandria database", "space_group": "I4/mmm", "cell": {"a": 8.402, "c": 8.231}, "sites": [["La", "2a", 0, 0, 0], ["Np", "8f", 0.25, 0.25, 0.25], ["O", "8h", 0.2781, 0.2781, 0], ["O", "16n", 0, 0.2353, 0.1994]]}}, "values": {"formation_energy_eV_per_atom": -3.205, "energy_above_hull_meV_per_atom": 62, "band_gap_eV": 1.77, "gap_is_direct": true, "least_direct_gap_eV": 1.77, "density_g_per_cm3": 7.21, "volume_Å3_per_atom": 17.34, "magnetic_order": "antiferromagnetic", "kind_of_order_is_decided_in_this_method": false, "net_moment_μB_per_formula_unit": 0.0, "band_gap_with_spin_orbit_eV": 1.41, "dimensions_of_bonding": 3, "is_polar": false, "nearest_neighbours_Å": {"Np–O": 1.89, "La–O": 2.5}, "neighbours": {"La": "8 O at 2.50 to 2.60 Å [LaO₈ cube; 4 more O at 3.36 to 3.38 Å]", "Np1": "6 O (2 at 1.91, 2 at 2.05 and 2 at 2.30 Å) [NpO₆ octahedron, uneven bonds, angles 80 to 100°]", "Np2 and Np4": "6 O (2 at 1.89 to 1.96 and 4 at 2.21 to 2.36 Å, the nearest two 180° apart) [NpO₆ octahedron, uneven bonds, angles 78 to 102°]", "Np3": "6 O (2 at 2.03, 2 at 2.12 and 2 at 2.33 Å) [NpO₆ octahedron, uneven bonds, angles 82 to 98°]", "O1 and O6": "2 Np (1 at 1.89 to 1.91 and 1 at 2.32 to 2.33 Å) (158 to 160° apart)", "O2 and O4": "2 Np at 2.05 to 2.29 Å and 1 La at 2.50 to 2.51 Å", "O3 and O5": "2 Np (1 at 1.96 to 2.03 and 1 at 2.30 to 2.36 Å) and 1 La at 2.58 to 2.60 Å"}, "shortest_distances_of_other_pairs_Å": {"La–Np": 3.59}, "lowest_mixture_of_other_formulas": [{"formula": "Np2O5", "space_group": "C2/c", "share_of_atoms": 0.618, "formation_energy_eV_per_atom": -3.232, "structure_is_from": "the Materials Project"}, {"formula": "La2Np2O9", "space_group": "P-1", "share_of_atoms": 0.382, "formation_energy_eV_per_atom": -3.322, "structure_is_by_analogy": true}], "energy_above_that_mixture_meV_per_atom": 62}, "notes_on_the_results": {"notes": ["The crystal's relaxation began in space group I4/mmm with 17 atoms in the primitive cell, and didn't keep that symmetry.", "Through its 8 O, La shares edges with 8 Np. Through its 6 O, each Np shares edges with 2 La, and corners with 6 Np (Np–O–Np 152 to 160°).", "The magnetic order is undecided, since the lowest states are too close to rank with confidence.", "Occupations of the f shells' natural orbitals, out of 1 for each spin, with U = 1 eV on Np: Np1, majority 1.00, 0.48, 0.36, 0.23, 0.16, 0.14, 0.11 and minority 0.39, 0.27, 0.19, 0.14, 0.12, 0.10, 0.00; Np4, majority 0.99 × 2, 0.48, 0.22, 0.20, 0.06, 0.03 and minority 0.36, 0.16, 0.15, 0.07, 0.04, 0.03, 0.00; Np2, majority 0.99 × 2, 0.43, 0.22, 0.18, 0.10, 0.06 and minority 0.29, 0.15, 0.13, 0.08, 0.06, 0.03, 0.00; Np3, majority 0.99 × 2, 0.38, 0.27, 0.14, 0.09, 0.07 and minority 0.24, 0.18, 0.12, 0.09, 0.08, 0.04, 0.00. These 5f orbitals are found without spin–orbit coupling, which would mix them, so the real states are combinations of them.", "The electrons with a U may settle in several states, and this is the lowest that a search found in this cell. The orbitals with a U have less symmetry than the starting structure, and the atoms were free to follow.", "Its band edges weren't searched for again with spin–orbit coupling, so its gap with that may be too wide."]}, "run_times": {"relaxation_and_ground_state": ["The learned potential PET-OMat, first guess at the structure, which DFT may not use (17 atoms): 12 s on 4 vCPUs (AMD EPYC).", "r²SCAN+U single point, 15 runs (17 atoms): from 35 s (4×4×4 k-mesh, light settings) to 11 min (32 k-points, spin-polarised) on 4 vCPUs (Intel Xeon), summing to 33 min.", "r²SCAN+U single point, 52 runs (spin-polarised): from 21 s (17 atoms, 36 k-points, light settings) to 7.2 min (34 atoms, 75 k-points) on 16 vCPUs, summing to 86 min.", "r²SCAN+U search for the lowest filling of the orbitals, 3 runs (spin-polarised, light settings): from 2.2 min (34 atoms, 4 k-points) to 10 min (17 atoms, 2×2×2 k-mesh) on 4 vCPUs (Intel Xeon), summing to 18 min.", "r²SCAN+U relaxation, 7 runs (spin-polarised): from 85 s (17 atoms, 5×5×5 k-mesh, 6 steps) to 88 min (34 atoms, 75 k-points, 20 steps) on 16 vCPUs, summing to 2.5 h.", "r²SCAN+U relaxation, with its SCF unconverged, 2 runs (17 atoms, 4×4×4 k-mesh, spin-polarised): 3.2 min and 15 min (6 steps) on 16 vCPUs (Intel Xeon).", "r²SCAN+U relaxation, unconverged (17 atoms, 4×4×4 k-mesh, spin-polarised, 30 steps): 98 min on 16 vCPUs (Intel Xeon).", "r²SCAN+U single point with band energies, 3 runs (34 atoms, spin-polarised): from 1.7 min (16 k-points, bands at 12 k-points) to 4.5 min (90 k-points, bands at 78 k-points) on 16 vCPUs (Intel Xeon), summing to 10 min.", "r²SCAN+U+SOC single point with band energies (34 atoms, 16 k-points, bands at 12 k-points): 22 min on 16 vCPUs (Intel Xeon).", "Together these used 107 vCPU-hours."]}}